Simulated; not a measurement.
{"material": "amorphous Pr₀.₉Sr₀.₁O₁.₄₅ on GaN", "family": "amorphous insulators on GaN and silicon carbide", "design": {"channel": "GaN", "host": "Pr", "guest": "Sr", "share": 0.1, "nitrogen": 0}, "what": "one cell of amorphous Pr₀.₉Sr₀.₁O₁.₄₅", "formula": "Pr34Sr4O55", "method": "Quenched from the melt with the learned potential PET-MAD, which also gave the vibrations, and relaxed with its cell in r²SCAN (our DFT code). The gap with vibrations is from one snapshot, so its difference from the gap at rest is noisy. A gap is at Γ. It passes over one filled level for every 20 anions, and up to as many empty ones that are spread over fewer than ten atoms. The optical permittivity is from r²SCAN in VASP.", "check_against_measurements": {"summary": "Barriers for holes were compared with 18 photoemission values from three groups, mostly of simple oxides on GaN. A change of insulator within one group's values was 0.63 eV off, against 1.03 eV for predicting no change, but among the metal oxides alone it was hardly better than predicting no change. Barriers for electrons failed the same check (1.6 eV off, no better than no change), and oxynitrides, the interface's own dipole and the other properties are unchecked.", "properties": {"barrier for holes": {"bar": "missed, with an error in a change of 0.63 eV, where 0.5 was allowed and predicting no change gives 1.03", "least_change_taken_as_resolved": "0.65 eV"}}, "failed": {"barrier for electrons": "an error in a change of 1.63 eV, against a bar of 0.50 and 1.60 for predicting no change"}}, "known_limit": "Against 12 measured cases on GaN and SiC, ten of this method's conduction edges were within about 0.8 eV, as often high as low. MgO's was about 3 eV too low, and that of an oxide of Al and Ti 1.5 eV too high. So a change in the barrier for electrons between insulators was no better than predicting none. Where our DFT code holds a lanthanide's 4f shell in the core, it uses pslibrary's PAW files with an added f projector. That projector was set by agreement with VASP, so a repeat in VASP isn't wholly independent.", "caveats": ["The learned potential treated Pr as La. DFT has Pr with its 4f shell in the core, so the edges leave out any 4f levels.", "By our own rule, a cell is partly crystallised if its cations' strongest Bragg peak is over half a perfect crystal's. Glassy ones have 0.15 to 0.4 of it, and some lie between.", "The hybrid's gaps of these glasses can miss those of real films by about 2 eV either way. Silica's is 9.9 eV against a measured 8.9 (Afanas'ev and Stesmans, 2000), and MgO's barriers on GaN are 2.3 eV for holes and 0.1 for electrons, against a measured 1.2 and 2.8 (Supardan and colleagues, 2019)."], "quench_ps": 13.8, "partly_crystallised": false, "density_g_cm3": 6.204, "optical_permittivity_zz": 4.205, "gap_ev": {"r2scan": 3.682, "hse06": 4.586, "dielectric_dependent_pbe0": 5.211, "dielectric_dependent_pbe0_with_vibrations": 4.996}, "cations": {"Pr": {"anions_around": 6.176, "median_bond_angstrom": 2.432}, "Sr": {"anions_around": 6.25, "median_bond_angstrom": 2.549}}, "largest_force_left_ev_angstrom": 0.016, "structure_from_learned_potential": {"lattice_angstrom": [[11.851, 0.0, 0.0], [0.0, 11.851, 0.0], [0.0, 0.0, 11.851]], "sites_fractional": [["O", 0.4522, 0.4132, 0.0383], ["O", 0.2738, 0.1295, 0.5287], ["Pr", 0.5892, 0.2515, 0.3954], ["Pr", 0.1513, 0.1854, 0.3875], ["Pr", 0.6359, 0.3381, 0.9688], ["Pr", 0.1122, 0.8833, 0.3257], ["Sr", 0.4612, 0.5445, 0.7186], ["O", 0.187, 0.2999, 0.1086], ["Pr", 0.8814, 0.937, 0.8001], ["O", 0.4976, 0.9389, 0.0438], ["O", 0.9403, 0.1596, 0.0942], ["Pr", 0.8503, 0.2696, 0.2306], ["Pr", 0.6215, 0.0741, 0.1561], ["Pr", 0.6362, 0.9463, 0.6237], ["O", 0.7696, 0.0849, 0.3084], ["O", 0.5384, 0.6949, 0.1319], ["O", 0.7781, 0.3344, 0.8295], ["Pr", 0.7267, 0.8611, 0.3362], ["O", 0.0258, 0.0723, 0.8359], ["Pr", 0.6796, 0.5211, 0.487], ["Pr", 0.921, 0.7634, 0.5665], ["O", 0.5405, 0.113, 0.57], ["O", 0.9047, 0.8521, 0.9703], ["Sr", 0.3756, 0.2441, 0.1859], ["O", 0.5134, 0.2652, 0.8145], ["O", 0.6589, 0.4929, 0.6781], ["O", 0.9647, 0.4448, 0.7013], ["Pr", 0.0781, 0.7438, 0.9889], ["O", 0.0522, 0.4855, 0.3335], ["O", 0.6365, 0.1427, 0.9801], ["O", 0.5439, 0.9124, 0.798], ["O", 0.2984, 0.8863, 0.6103], ["O", 0.2737, 0.3312, 0.3335], ["O", 0.9196, 0.8316, 0.2784], ["Pr", 0.1135, 0.1419, 0.0057], ["Pr", 0.1436, 0.5135, 0.7676], ["Pr", 0.8796, 0.1056, 0.4924], ["Pr", 0.9045, 0.9625, 0.1263], ["O", 0.0528, 0.0108, 0.4564], ["O", 0.106, 0.9316, 0.1122], ["O", 0.7927, 0.7684, 0.7235], ["Pr", 0.2492, 0.7082, 0.5396], ["O", 0.2765, 0.6675, 0.7308], ["Pr", 0.4776, 0.7068, 0.329], ["Pr", 0.3582, 0.8236, 0.8039], ["O", 0.2229, 0.5172, 0.9766], ["O", 0.0795, 0.7368, 0.4478], ["O", 0.4942, 0.352, 0.5553], ["O", 0.4813, 0.6842, 0.8819], ["O", 0.3231, 0.8314, 0.3327], ["O", 0.0901, 0.3176, 0.8902], ["Pr", 0.1824, 0.4765, 0.2003], ["Pr", 0.9513, 0.2518, 0.7707], ["O", 0.3012, 0.0952, 0.7827], ["O", 0.6989, 0.6617, 0.3331], ["O", 0.5535, 0.4447, 0.3512], ["O", 0.8034, 0.9117, 0.5108], ["O", 0.7469, 0.3145, 0.4924], ["O", 0.046, 0.6204, 0.1309], ["Sr", 0.9594, 0.463, 0.0131], ["O", 0.8464, 0.4616, 0.1901], ["Pr", 0.0047, 0.4192, 0.509], ["O", 0.8727, 0.5743, 0.4914], ["O", 0.9655, 0.2496, 0.3799], ["Pr", 0.298, 0.3366, 0.9358], ["Pr", 0.8072, 0.559, 0.7914], ["O", 0.3422, 0.5752, 0.2638], ["Sr", 0.6485, 0.514, 0.1781], ["O", 0.7159, 0.8991, 0.1367], ["O", 0.0255, 0.8706, 0.6915], ["O", 0.2785, 0.7904, 0.9892], ["Pr", 0.1482, 0.027, 0.6593], ["O", 0.5587, 0.8741, 0.4459], ["Pr", 0.3929, 0.9951, 0.4381], ["O", 0.9961, 0.608, 0.8754], ["Pr", 0.921, 0.6189, 0.2889], ["O", 0.1853, 0.5065, 0.5592], ["O", 0.6504, 0.2804, 0.1843], ["O", 0.7311, 0.5274, 0.9683], ["O", 0.7837, 0.0953, 0.6815], ["Pr", 0.6213, 0.7972, 0.9891], ["Pr", 0.4746, 0.0766, 0.8915], ["Pr", 0.3636, 0.4568, 0.4424], ["Pr", 0.3165, 0.9375, 0.1293], ["O", 0.312, 0.4021, 0.7557], ["Pr", 0.3733, 0.2346, 0.6588], ["O", 0.0341, 0.2057, 0.5999], ["O", 0.3268, 0.1144, 0.0325], ["O", 0.4853, 0.1079, 0.2964], ["O", 0.2451, 0.0496, 0.2867], ["Pr", 0.3841, 0.6121, 0.0362], ["O", 0.4417, 0.6266, 0.5129], ["Pr", 0.6651, 0.2764, 0.6772]]}, "structure_after_r2scan": {"lattice_angstrom": [[11.833, -0.151, 0.174], [-0.151, 11.403, -0.198], [0.174, -0.198, 11.953]], "sites_fractional": [["O", 0.4555, 0.4273, 0.045], ["O", 0.2772, 0.1381, 0.5356], ["Pr", 0.5983, 0.2431, 0.3958], ["Pr", 0.1502, 0.1855, 0.4036], ["Pr", 0.6425, 0.3424, 0.9752], ["Pr", 0.1081, 0.8757, 0.3134], ["Sr", 0.4754, 0.548, 0.7338], ["O", 0.1951, 0.3416, 0.1057], ["Pr", 0.8821, 0.9286, 0.7978], ["O", 0.4961, 0.9433, 0.048], ["O", 0.9487, 0.1764, 0.0917], ["Pr", 0.8624, 0.2882, 0.2318], ["Pr", 0.6228, 0.0748, 0.1528], ["Pr", 0.6305, 0.9391, 0.6136], ["O", 0.7623, 0.0866, 0.3058], ["O", 0.5219, 0.6886, 0.1458], ["O", 0.7829, 0.3443, 0.8403], ["Pr", 0.7212, 0.8618, 0.3266], ["O", 0.0316, 0.0682, 0.8348], ["Pr", 0.6622, 0.524, 0.4952], ["Pr", 0.9206, 0.7655, 0.5532], ["O", 0.5478, 0.1083, 0.5614], ["O", 0.9015, 0.8533, 0.9685], ["Sr", 0.3853, 0.2757, 0.1917], ["O", 0.5166, 0.2696, 0.8279], ["O", 0.672, 0.4936, 0.6855], ["O", 0.9579, 0.44, 0.701], ["Pr", 0.0746, 0.7529, 0.9925], ["O", 0.008, 0.448, 0.312], ["O", 0.6488, 0.1412, 0.977], ["O", 0.534, 0.9142, 0.7799], ["O", 0.2915, 0.8855, 0.5861], ["O", 0.2715, 0.3369, 0.3475], ["O", 0.9156, 0.836, 0.2678], ["Pr", 0.1218, 0.1446, 0.9994], ["Pr", 0.1479, 0.5019, 0.7546], ["Pr", 0.8762, 0.0988, 0.4916], ["Pr", 0.9018, 0.9739, 0.125], ["O", 0.0479, 0.9902, 0.4647], ["O", 0.1008, 0.9476, 0.1103], ["O", 0.7977, 0.7578, 0.7188], ["Pr", 0.2326, 0.6965, 0.525], ["O", 0.2743, 0.6614, 0.7112], ["Pr", 0.4748, 0.6992, 0.3424], ["Pr", 0.347, 0.8321, 0.7882], ["O", 0.2376, 0.5264, 0.9371], ["O", 0.0705, 0.7138, 0.4226], ["O", 0.5185, 0.3449, 0.5655], ["O", 0.4681, 0.6956, 0.8864], ["O", 0.3271, 0.8332, 0.3028], ["O", 0.1058, 0.3112, 0.8797], ["Pr", 0.182, 0.4888, 0.2537], ["Pr", 0.9505, 0.2479, 0.7754], ["O", 0.309, 0.06, 0.7835], ["O", 0.6956, 0.657, 0.3301], ["O", 0.5356, 0.4319, 0.3529], ["O", 0.7957, 0.9025, 0.502], ["O", 0.7612, 0.3117, 0.4949], ["O", 0.0829, 0.6384, 0.1486], ["Sr", 0.0257, 0.4512, 0.026], ["O", 0.8424, 0.4741, 0.1555], ["Pr", 0.9745, 0.4117, 0.5082], ["O", 0.8615, 0.5762, 0.4812], ["O", 0.9668, 0.2309, 0.3774], ["Pr", 0.3153, 0.3468, 0.9298], ["Pr", 0.8182, 0.5644, 0.8056], ["O", 0.3124, 0.5894, 0.3652], ["Sr", 0.6371, 0.5134, 0.1803], ["O", 0.715, 0.8952, 0.1343], ["O", 0.031, 0.8554, 0.6896], ["O", 0.2674, 0.8125, 0.9769], ["Pr", 0.1454, 0.0233, 0.6563], ["O", 0.549, 0.8719, 0.4369], ["Pr", 0.385, 0.9929, 0.4287], ["O", 0.0047, 0.5967, 0.8864], ["Pr", 0.9101, 0.618, 0.2817], ["O", 0.1617, 0.4935, 0.5492], ["O", 0.6595, 0.2854, 0.1846], ["O", 0.6932, 0.5771, 0.9635], ["O", 0.7876, 0.0923, 0.6844], ["Pr", 0.6271, 0.7688, 0.9957], ["Pr", 0.4834, 0.0697, 0.9007], ["Pr", 0.3623, 0.4398, 0.4886], ["Pr", 0.3172, 0.9529, 0.1305], ["O", 0.3199, 0.3891, 0.727], ["Pr", 0.3952, 0.2087, 0.6686], ["O", 0.0261, 0.2, 0.5998], ["O", 0.3286, 0.1361, 0.0319], ["O", 0.4792, 0.1116, 0.2876], ["O", 0.2351, 0.0483, 0.2946], ["Pr", 0.3654, 0.6381, 0.0318], ["O", 0.4802, 0.6136, 0.5333], ["Pr", 0.6754, 0.2853, 0.68]]}, "run_times": ["r²SCAN and HSE06 on the channel's crystal in our DFT code (4 atoms): 11 s on 16 vCPUs (Intel Xeon).", "melt, quench and vibrations of the glass with PET-MAD, 6 runs (93 atoms): 1,177 to 1,280 s each on 4 vCPUs (Intel Xeon).", "r²SCAN relaxation of the glass in our DFT code, 6 runs (93 atoms): 318 to 1,012 s each on 16 vCPUs (AMD EPYC, Intel Xeon).", "levels of the glass in our DFT code, once with HSE06 and twice with dielectric-dependent PBE0, 6 runs (93 atoms): 207 to 689 s each on 16 vCPUs (AMD EPYC, Intel Xeon).", "melt and quench of the insulator on the channel with PET-MAD, 10 runs (275 atoms): 645 to 2,006 s each on 16 vCPUs (AMD EPYC, Intel Xeon).", "r²SCAN relaxation of the stack in our DFT code, 10 runs (365 atoms): 609 to 1,443 s each on 16 vCPUs (AMD EPYC, Intel Xeon)."]}